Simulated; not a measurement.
{"formula": "UCoGe", "space_group": "P6_3/mmc", "property": "electric field gradients and quadrupole couplings", "method": {"name": "r²SCAN", "program": "dft", "known_error": "In our tests on 74 crystals, none a known magnet or with a U, 83 quadrupole couplings lay typically 10% from the measured ones, but small ones can be far off, and in four salts with nearly degenerate d orbitals Fe's Mössbauer splittings were mostly 1.6 to 3 times too large."}, "notes": ["The gradients are for atoms at rest. Vzz is the tensor's principal value of largest size. A coupling is the size of eQVzz/h, for the isotope's tabulated quadrupole moment Q (Stone, IAEA, INDC(NDS)-0833, 2021).", "Spin–orbit coupling is left out, which can move the gradients at and beside U. In our tests it moved some heavy elements' by next to nothing, and Bi's in Bi₂Se₃ by over half.", "The gradients are those of the magnetic state, whose order, uneven filling of the orbitals or slight distortion can give a site a gradient or an asymmetry that the structure's symmetry forbids. Where it makes a site's atoms differ, the largest is given. An NQR line leaves out the hyperfine field of that order, which would split it.", "The remaining notes are on the crystal's structure and ground state.", "A real form can lie above another if it is made at high pressure or temperature. DFT can also misrank two forms, as r²SCAN puts rutile above anatase, and hcp Co above bcc.", "r²SCAN puts the magnetic metals Cr, Fe and Co too low in energy beside many of their compounds, so one that has been made can seem unstable, most of all where that element is among its competing phases.", "A partly filled 5f shell has several states in r²SCAN, and a calculation can end in one that is up to 0.1 eV per atom above the lowest, with another gap and another ranking of the magnetic orders. In our tests, r²SCAN's volumes for metals with moments on uranium ran from 4% too small to 7% too large.", "DFT can miss strong correlation in the 5f bands of uranium, so the real states at the Fermi level may be quite different.", "r²SCAN can give a metal moments that are too large, or that the real one lacks, and can choose the wrong order."], "caution": "Some of these results are doubtful; see the notes after them.", "values": {"sites": {"U": {"Vzz_1e21_V_per_m2": null}, "Co": {"Vzz_1e21_V_per_m2": 9.09, "asymmetry": 0.0, "Vzz_axis": "along c", "isotope": "59Co", "quadrupole_coupling_size_MHz": 92.3, "highest_NQR_line_MHz": 19.8}, "Ge": {"Vzz_1e21_V_per_m2": 4.61, "asymmetry": 0.0, "isotope": "73Ge", "quadrupole_coupling_size_MHz": 21.9, "highest_NQR_line_MHz": 3.64}}}, "structure": {"cell": {"a": 4.222, "c": 6.988}, "sites": [["U", "2a", 0, 0, 0], ["Co", "2c", "1/3", "2/3", 0.25], ["Ge", "2d", "1/3", "2/3", 0.75]], "relaxed_in": "r²SCAN", "starting_structure": "a calculated one from the Materials Project"}, "ground_state": {"method": "r²SCAN", "program": "dft", "energy_above_hull_meV_per_atom": 12, "magnetic_order": "ferrimagnetic"}, "notes_on_the_results": {"notes": ["In 10²¹ V/m², Vzz comes out as −1.93 (asymmetry 0.00) at U. That isn't given as a value, since the f shell may be partly filled, and this calculation can't be relied on for which of its orbitals are filled.", "By Löwdin's projections, Co's d orbitals hold 7.75 electrons, and dxy + dx²−y² − (dxz + dyz)/2 − dz² is +0.06, with z along the axis of Vzz. These counts move charge from anions to cations, so they compare only between sites with like neighbours, and to about 0.03 electron. A positive imbalance makes Vzz more positive, but uneven p orbitals, which aren't counted, often outweigh it.", "At Ge, a coarser mesh of k-points may change the gradient by up to a quarter, or by 0.04 × 10²¹ V/m² where it is small.", "The remaining notes are on the crystal's structure and ground state.", "The crystal lies 12 meV per atom above another structure of this formula, one from the Materials Project in space group Pnma.", "The ground state's moments on uranium are the spins alone, without the orbital moments that spin–orbit coupling brings. The real moments on uranium, and their order, may be quite different, and in many such metals they vanish."]}, "run_times": {"this_property": ["r²SCAN single point with electric field gradients (6 atoms, 4,332 k-points, spin-polarised): 66 s on 16 vCPUs (AMD EPYC).", "r²SCAN single point with electric field gradients (6 atoms, 2,025 k-points, spin-polarised): 2.0 min on 4 vCPUs (AMD EPYC).", "r²SCAN single point (6 atoms, 1,008 k-points, spin-polarised): 76 s on 4 vCPUs (AMD EPYC).", "Together these used 31 vCPU-minutes."]}}